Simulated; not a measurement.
{"formula": "CdBiSb", "space_group": "P3m1", "property": "Bader charges", "method": {"name": "r²SCAN+rVV10, with Bader's analysis of the density", "program": "our DFT code", "known_error": "In our tests on over 100 crystals, our DFT code's and VASP's mean charges of an element differed by 0.01 e in the median, and by about 0.3 e at most, in perchlorates, where our DFT code's match a calculation with all the electrons."}, "notes": ["A Bader charge is not an oxidation state: in a salt it's usually smaller, and in an alloy it also counts how the atoms share the space.", "Our own script averages the atoms' charges, and gives any maximum of the density on a bond between two like atoms of a non-metal or metalloid to those atoms.", "Electrons between the atoms, as in an electride, count as an atom's unless the density has a maximum there.", "The values leave out spin–orbit coupling."], "structure": {"cell": {"a": 4.304, "c": 5.445}, "sites": [["Cd", "1a", 0, 0, 0], ["Bi", "1b", "1/3", "2/3", 0.3543], ["Sb", "1c", "2/3", "1/3", 0.6916]], "relaxed_in": "r²SCAN+rVV10", "starting_structure": "a calculated one from the Alexandria database"}, "values": {"mean_charges_e": {"Cd": 0.18, "Bi": 0.08, "Sb": -0.25}, "mean_basin_volumes_Å3": {"Cd": 23.9, "Bi": 31.9, "Sb": 31.5}}, "ground_state": {"method": "r²SCAN+rVV10", "program": "our DFT code", "energy_above_hull_meV_per_atom": 123, "magnetic_order": "none"}, "run_times": {"this_property": ["Our DFT code, r²SCAN+rVV10 single point with Bader charges (3 atoms, 2,916 k-points): 31 s on 4 vCPUs (AMD EPYC)."]}}